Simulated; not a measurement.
{"formula": "Na2MgScF7", "space_group": "Imma", "property": "relaxed structure and formation energy", "method": {"name": "r²SCAN", "program": "dft", "known_error": "On oxides and halides in our tests, it missed measured formation enthalpies by 0.07 eV per atom and volumes by 1% on average. Its competing phases and elements may have used any of our builds. Put on one zero, their energies agreed within 0.13 meV per atom in nine of ten, but about one magnetic run in fifty ended in another state."}, "notes": ["A learned potential took the relaxation's first steps, and DFT finished it. No distortion of lower symmetry was looked for, except any that an order of spins or orbitals brings, so the crystal may be unstable against one.", "The hull is built from a list of measured and predicted phases of these elements, in the same method. Most of those were relaxed by a learned potential and then loosely by DFT, which in a few left the potential's cell as it was.", "In our tests the cohesive energies of 22 transition metals missed by 0.4 eV per atom on average, and a compound carries its elements' errors in proportion.", "A label such as Na1 counts that element's sites, in the structure's order.", "The formation energy is relative to bcc Na, hcp Mg, hcp Sc (ferromagnetic in r²SCAN, unlike the real metal; the moments lower that metal by about 40 meV per Sc atom) and F₂ molecules.", "Our list of phases has no other structure of this formula, so none was compared.", "The relaxed crystal is itself among the listed phases, one from the Materials Project.", "The gap of a halide in r²SCAN is typically 25 to 35% too narrow, by our tests."], "structure": {"cell": {"a": 7.294, "b": 10.395, "c": 7.505}, "sites": [["Na", "4a", 0, 0, 0], ["Na", "4c", 0.25, 0.25, 0.25], ["Mg", "4d", 0.25, 0.25, 0.75], ["Sc", "4b", 0, 0, 0.5], ["F", "4e", 0, 0.25, 0.8245], ["F", "8h", 0, 0.0963, 0.2638], ["F", "16j", 0.2079, 0.1182, 0.5645]], "relaxed_in": "r²SCAN", "before_relaxation": {"source": "a calculated one from the Materials Project", "space_group": "Imma", "cell": {"a": 7.39, "b": 10.595, "c": 7.617}, "sites": [["Na", "4a", 0, 0, 0], ["Na", "4c", 0.25, 0.25, 0.25], ["Mg", "4d", 0.25, 0.25, 0.75], ["Sc", "4b", 0, 0, 0.5], ["F", "4e", 0, 0.25, 0.8295], ["F", "8h", 0, 0.0965, 0.2649], ["F", "16j", 0.2058, 0.1175, 0.5655]]}}, "values": {"formation_energy_eV_per_atom": -3.695, "energy_above_hull_meV_per_atom": 10, "cohesive_energy_eV_per_atom": 4.97, "band_gap_eV": 7.09, "gap_is_direct": false, "least_direct_gap_eV": 7.21, "density_g_per_cm3": 2.9, "volume_Å3_per_atom": 12.93, "magnetic_order": "none", "dimensions_of_bonding": 3, "is_polar": false, "nearest_neighbours_Å": {"Mg–F": 1.91, "Sc–F": 2.01, "Na–F": 2.22}, "neighbours": {"Na1": "8 F (2 at 2.22, 4 at 2.51 and 2 at 2.91 Å, the nearest two 180° apart) [distorted NaF₈ hexagonal bipyramid]", "Na2": "8 F (4 at 2.43 and 4 at 2.75 Å) [distorted NaF₈ cube]", "Mg": "6 F (2 at 1.91 and 4 at 1.98 Å) [MgF₆ octahedron, angles 87 to 93°]", "Sc": "6 F (4 at 2.01 and 2 at 2.04 Å) [ScF₆ octahedron, angles 82 to 98°]", "F1": "2 Mg at 1.91 Å (146° apart) and 2 Na at 2.91 Å", "F2": "1 Sc at 2.04 Å and 3 Na (1 at 2.22 and 2 at 2.43 Å)", "F3": "1 Mg at 1.98 Å, 1 Sc at 2.01 Å and 2 Na at 2.51 and 2.75 Å"}, "shortest_distances_of_other_pairs_Å": {"Na–Na": 3.65, "Na–Sc": 3.65, "Mg–Mg": 3.65, "Na–Mg": 3.69, "Mg–Sc": 3.69}, "lowest_mixture_of_other_formulas": [{"formula": "NaScF4", "space_group": "P3_1", "share_of_atoms": 0.545, "formation_energy_eV_per_atom": -3.865}, {"formula": "NaMgF3", "space_group": "Pnma", "share_of_atoms": 0.455, "formation_energy_eV_per_atom": -3.513, "structure_is_from": "the Materials Project"}], "energy_above_that_mixture_meV_per_atom": 10}, "notes_on_the_results": {"notes": ["Through its 8 F, Na1 shares edges with 4 Na, 4 Mg and 2 Sc, and corners with 2 Na and 2 Sc. Through its 8 F, Na2 shares edges with 6 Na, 2 Mg and 4 Sc. Through its 6 F, Mg shares edges with 6 Na, and corners with 2 Mg (Mg–F–Mg 146°) and 4 Sc. Through its 6 F, Sc shares edges with 6 Na, and corners with 2 Na and 4 Mg.", "No moments survive from a start with parallel spins.", "The band gap is indirect, from the zone-boundary point k = (0, 1, 0) to Γ. The least direct gap lies at Γ. Here k is in the reciprocal axes of the conventional cell."]}, "run_times": {"relaxation_and_ground_state": ["The learned potential PET-MAD, first guess at the structure, which DFT may not use (22 atoms): 15 s on 4 vCPUs (AMD EPYC).", "r²SCAN single point, 2 runs (22 atoms): 11 s (5×5×5 k-mesh) and 12 s (45 k-points, spin-polarised) on 4 vCPUs (AMD EPYC).", "r²SCAN relaxation (22 atoms, 45 k-points, 5 steps): 6 s on 16 vCPUs (AMD EPYC).", "r²SCAN single point with band energies (22 atoms, 45 k-points, bands at 55 k-points): 6 s on 16 vCPUs (AMD EPYC).", "r²SCAN single point with band energies (22 atoms, 45 k-points, bands at 8 k-points): 8 s on 4 vCPUs (AMD EPYC).", "Together these used 6.3 vCPU-minutes."]}}